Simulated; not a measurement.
{"formula": "Rb2TlIrO4", "space_group": "I-4m2", "property": "magnetic ground state among collinear orders", "method": {"name": "r²SCAN", "program": "The DFT code, and the DFT code for spin–orbit coupling, in r²SCAN's locally collinear form", "known_error": "On insulators without a U in our tests, it told rightly whether a magnet has a net moment or is an antiferromagnet in 124 of 135, missed measured ordered moments by 0.4 μB on average, and gave an order to 9 of 22 that really have none. Its competing phases and elements may have used any of our builds. Put on one zero, their energies agreed within 0.13 meV per atom in nine of ten, but about one magnetic run in fifty ended in another state."}, "notes": ["The moments are spins alone, and a site's is that within a sphere whose radius is about 0.4 of its atom's shortest bond. That holds only a third to three quarters of a 4d or 5d ion's spin.", "The values with spin–orbit coupling rest on a further run, with no atom moved and the spins started along c. All the others leave it out.", "The magnetic orders were compared without spin–orbit coupling, which is strong on Ir, and can change which is lowest."], "caution": "Some of these results are doubtful; see the notes after them.", "values": {"magnetic_order": "ferromagnetic", "kind_of_order_is_decided_in_this_method": true, "net_moment_μB_per_formula_unit": 2.0, "magnetisation_T": 0.15, "site_moments_μB": {"Ir": 0.68, "O": 0.21}, "with_spin_orbit": {"sizes_of_spin_moments_μB": {"Ir": 0.63, "O": 0.2}, "net_spin_moment_μB_per_formula_unit": 1.85}, "without_it_on_the_same_k_points": {"sizes_of_spin_moments_μB": {"Ir": 0.68, "O": 0.21}, "net_spin_moment_μB_per_formula_unit": 2.0}, "list_of_orders": [{"order": "parallel spins", "energy_meV_per_magnetic_atom": 0}, {"order": "spins opposed in half of the Ir–Ir pairs at 5.88 Å, half at 6.52 Å and all at 7.28 Å", "energy_meV_per_magnetic_atom": 1.8}, {"order": "spins opposed in half of the Ir–Ir pairs at 5.88 Å, none at 6.52 Å and all at 7.28 Å", "energy_meV_per_magnetic_atom": 2.0}, {"order": "spins opposed in half of the Ir–Ir pairs at 5.88 Å, all at 6.52 Å and all at 7.28 Å", "energy_meV_per_magnetic_atom": 2.1}, {"order": "spins opposed in all of the Ir–Ir pairs at 5.88 Å, none at 6.52 Å and none at 7.28 Å", "energy_meV_per_magnetic_atom": 4.1}]}, "structure": {"cell": {"a": 6.524, "c": 7.281}, "sites": [["Rb", "2a", 0, 0, 0], ["Rb", "2c", 0, 0.5, 0.25], ["Tl", "2b", 0, 0, 0.5], ["Ir", "2d", 0, 0.5, 0.75], ["O", "8h", 0.2991, 0.7991, 0.25]], "relaxed_in": "r²SCAN", "starting_structure": "a calculated one from the Alexandria database"}, "ground_state": {"method": "r²SCAN", "program": "The DFT code, and the DFT code for spin–orbit coupling, in r²SCAN's locally collinear form", "energy_above_hull_meV_per_atom": 57}, "notes_on_the_results": {"notes": ["By their coarse meshes of k-points, the list's energies can be several meV off.", "This is the lowest state found from eight collinear starts. The list's distances and energies, per Ir, are from rougher runs with fewer k-points, on the structure relaxed from parallel spins. With the full k-points, and relaxed only where that promised a gain, the best other state lies 1.8 meV per Ir higher. The list leaves out further states, from +2.2 up.", "Without a U, the gap in r²SCAN of a compound with moments on an open d shell can be several times too narrow.", "The two runs' gaps are 0.19 eV with the coupling and 0.28 eV without it. The gap with the coupling is given as it stands, so its difference from the ground state's own gap includes the change of PAW data.", "With spin–orbit coupling, Ir's spin density can point many ways within each atom, and r²SCAN has no unique form for that. The run with it takes the locally collinear form, which follows the spin's direction at each point. The gap and Ir's spin can depend strongly on that choice, and on the code. The projected form, which is the DFT code's default and takes only the spin along one axis, tends to give narrower gaps, and the multicollinear form wider ones. None is known to be the most accurate.", "The integral of the spin density's size, whatever its direction, is 2.14 μB per formula unit with the coupling and 2.19 without it."]}}